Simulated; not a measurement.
{"formula": "AgZn2GaSe4", "space_group": "Pm", "property": "relaxed structure and formation energy", "method": {"name": "r²SCAN", "program": "dft", "known_error": "On compounds other than oxides and halides in our tests, it missed measured formation enthalpies by 0.06 eV per atom and volumes by 1.6% on average. Its competing phases and elements may have used any of our builds. Put on one zero, their energies agreed within 0.13 meV per atom in nine of ten, but about one magnetic run in fifty ended in another state."}, "notes": ["A learned potential took the relaxation's first steps, and DFT finished it. No distortion of lower symmetry was looked for, except any that an order of spins or orbitals brings, so the crystal may be unstable against one.", "The hull is built from a list of measured and predicted phases of these elements, in the same method. Most of those were relaxed by a learned potential and then loosely by DFT, which in a few left the potential's cell as it was.", "In our tests the cohesive energies of 22 transition metals missed by 0.4 eV per atom on average, and a compound carries its elements' errors in proportion.", "A label such as Zn1 counts that element's sites, in the structure's order.", "The formation energy is relative to fcc Ag, hcp Zn, α-Ga and trigonal Se.", "The relaxed crystal is itself among the listed phases, one from the Materials Project.", "r²SCAN puts Cu's and Ag's filled d levels too high, so such a compound's gap is typically 0.6 to 1.1 eV too narrow, and can close."], "caution": "Some of these results are doubtful; see the notes after them.", "structure": {"cell": {"a": 6.748, "b": 4, "c": 7.11, "beta": 89.78}, "sites": [["Ag", "1a", 0, 0, 0], ["Zn", "1a", 0.4991, 0, 0.3402], ["Zn", "1b", 0.0354, 0.5, 0.4972], ["Ga", "1b", 0.4967, 0.5, 0.8173], ["Se", "1a", 0.1427, 0, 0.3367], ["Se", "1a", 0.6165, 0, 0.9944], ["Se", "1b", 0.1497, 0.5, 0.8144], ["Se", "1b", 0.6512, 0.5, 0.4992]], "relaxed_in": "r²SCAN", "before_relaxation": {"source": "a calculated one from the Materials Project", "space_group": "Pm", "cell": {"a": 6.785, "b": 4.085, "c": 7.199, "beta": 90.16}, "sites": [["Ag", "1a", 0, 0, 0], ["Zn", "1a", 0.4816, 0, 0.3365], ["Zn", "1b", 0.011, 0.5, 0.4965], ["Ga", "1b", 0.4816, 0.5, 0.8209], ["Se", "1a", 0.1223, 0, 0.3411], ["Se", "1a", 0.608, 0, 0.9949], ["Se", "1b", 0.1308, 0.5, 0.815], ["Se", "1b", 0.6292, 0.5, 0.4989]]}}, "values": {"formation_energy_eV_per_atom": -0.639, "energy_above_hull_meV_per_atom": 57, "cohesive_energy_eV_per_atom": 2.98, "band_gap_eV": 0.0, "states_at_fermi_level_per_eV_per_atom": 0.004, "unenhanced_sommerfeld_coefficient_mJ_per_K2_per_mol_of_atoms": 0.009, "density_g_per_cm3": 5.4, "volume_Å3_per_atom": 23.99, "magnetic_order": "none", "dimensions_of_bonding": 3, "is_polar": true, "nearest_neighbours_Å": {"Ga–Se": 2.34, "Zn–Se": 2.39, "Ag–Se": 2.58}, "neighbours": {"Ag": "4 Se (1 at 2.58, 1 at 2.59 and 2 at 2.60 Å) [AgSe₄ tetrahedron, angles 101 to 113°]", "Zn1": "4 Se (1 at 2.41, 2 at 2.52 and 1 at 2.58 Å) [ZnSe₄ tetrahedron, angles 105 to 114°]", "Zn2": "4 Se (1 at 2.39, 2 at 2.41 and 1 at 2.59 Å) [ZnSe₄ tetrahedron]", "Ga": "4 Se (1 at 2.34, 1 at 2.49 and 2 at 2.50 Å) [GaSe₄ tetrahedron, angles 106 to 114°]", "Se1": "3 Zn at 2.41 Å and 1 Ag at 2.58 Å", "Se2": "2 Ga at 2.50 Å, 1 Zn at 2.58 Å and 1 Ag at 2.59 Å", "Se3": "1 Ga at 2.34 Å, 1 Zn at 2.39 Å and 2 Ag at 2.60 Å", "Se4": "1 Ga at 2.49 Å and 3 Zn (2 at 2.52 and 1 at 2.59 Å)"}, "shortest_distances_of_other_pairs_Å": {"Zn–Ga": 3.86, "Zn–Zn": 3.87, "Ag–Ag": 4.0, "Ga–Ga": 4.0}, "lowest_mixture_of_other_formulas": [{"formula": "ZnSe", "space_group": "F-43m", "share_of_atoms": 0.5, "formation_energy_eV_per_atom": -0.851, "structure_is_from": "the Materials Project"}, {"formula": "AgGaSe2", "space_group": "I-42d", "share_of_atoms": 0.5, "formation_energy_eV_per_atom": -0.542, "structure_is_from": "the Materials Project"}], "energy_above_that_mixture_meV_per_atom": 57}, "notes_on_the_results": {"notes": ["The states at the Fermi level are averaged over about 0.1 eV. The mesh of k-points doesn't resolve so few, so they and the Sommerfeld coefficient are only rough.", "Through its 4 Se, Ag shares corners with 2 Ag (Ag–Se–Ag 101°), 6 Zn and 4 Ga. Through its 4 Se, Zn1 shares corners with 2 Ag, 6 Zn (Zn–Se–Zn 105 to 114°) and 4 Ga. Through its 4 Se, Zn2 shares corners with 4 Ag, 6 Zn (Zn–Se–Zn 107 to 114°) and 2 Ga. Through its 4 Se, Ga shares corners with 4 Ag, 6 Zn and 2 Ga (Ga–Se–Ga 106°).", "Another structure of this formula, one from the Materials Project in space group I-42m, lies 48 meV per atom below the crystal. That structure has a formation energy of −0.687 eV per atom and 23.8 Å³ per atom, and is listed with 8 atoms in its primitive cell. On its own mesh of k-points, that structure's gap is 1.3 eV in r²SCAN.", "No lower state came from starting with parallel spins.", "Any gap is under 0.05 eV, as the valence and conduction bands touch or nearly do. They are at most 0.03 eV apart."]}, "run_times": {"relaxation_and_ground_state": ["The learned potential PET-MAD, first guess at the structure, which DFT may not use (8 atoms): 14 s on 4 vCPUs (Intel Xeon).", "r²SCAN single point, 4 runs (8 atoms): from 13 s (48 k-points, spin-polarised) to 33 s (168 k-points, spin-polarised, light settings) on 4 vCPUs (AMD EPYC), summing to 83 s.", "r²SCAN single point (8 atoms, 450 k-points): 19 s on 16 vCPUs (AMD EPYC).", "r²SCAN relaxation (8 atoms, 192 k-points, 6 steps): 19 s on 16 vCPUs (AMD EPYC).", "r²SCAN single point with band energies, 2 runs (8 atoms, 224 k-points): 22 s (bands at 336 k-points) and 37 s (bands at 1,079 k-points) on 16 vCPUs (AMD EPYC).", "r²SCAN single point with band energies (8 atoms, 224 k-points, bands at 5 k-points): 24 s on 4 vCPUs (AMD EPYC).", "Together these used 34 vCPU-minutes."]}}